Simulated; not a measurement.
{"formula": "NiGaCr4S8", "space_group": "F-43m", "property": "band gap", "method": {"name": "HSE06, without phonons or spin–orbit coupling", "program": "dft", "known_error": "In our tests on 44 magnetic insulators of 3d metals, HSE06 missed the measured gap, mostly an edge of absorption, by 0.7 eV on average, and was usually too wide."}, "notes": ["Whether the gap is direct is judged in the zone of the magnetic cell, which is twice as large as the crystal's primitive cell and folds its bands.", "HSE06 can open a false gap in a magnetic chalcogenide, pnictide or intermetallic compound of V, Cr, Fe, Co or Ni that is really a metal, or make a real gap far too wide: in one of our tests three times the measured one.", "The remaining notes are on the crystal's structure and ground state.", "r²SCAN's large moments can open a gap in a chalcogenide or pnictide of Fe, Co or Ni that is really a metal, as FeSe is, though a real gap may also be over twice as wide.", "r²SCAN can choose the wrong magnetic order, or give one to a crystal that really has none."], "caution": "The crystal's structure or ground state is in some doubt; see the notes after the results.", "values": {"band_gap_eV": 1.42, "gap_type": "direct", "least_direct_gap_eV": 1.42}, "structure": {"cell": {"a": 9.891}, "sites": [["Ni", "4a", 0, 0, 0], ["Ga", "4c", 0.25, 0.25, 0.25], ["Cr", "16e", 0.6306, 0.6306, 0.6306], ["S", "16e", 0.384, 0.384, 0.384], ["S", "16e", 0.87, 0.87, 0.87]], "relaxed_in": "r²SCAN", "starting_structure": "a guess, made by putting other elements into another crystal's structure, and relaxing or resizing it with learned potentials"}, "ground_state": {"method": "r²SCAN", "program": "dft", "energy_above_hull_meV_per_atom": 0, "band_gap_eV": 0.66, "magnetic_order": "antiferromagnetic"}, "notes_on_the_results": {"notes": ["The remaining notes are on the crystal's structure and ground state.", "In its magnetic order, a distortion strains the crystal by up to 2.0% and shifts atoms by up to 0.08 Å, which is averaged out in the structure that is given."]}, "run_times": {"this_property": ["HSE06 single point with band energies (28 atoms, 3×3×3 k-mesh, bands at 8 k-points, spin-polarised): 89 s on 32 vCPUs (AMD EPYC)."]}}